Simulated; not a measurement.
{"formula": "K6OCl4", "space_group": "R-3c", "property": "refractive index and optical absorption", "method": {"name": "r²SCAN+rVV10 by independent particles, moved to HSE06's gap, without excitons, local fields, phonons or spin–orbit coupling", "program": "dft", "known_error": "In our tests on 54 crystals with direct gaps over 1.2 eV, it missed the refractive index measured below the gap by 3% on average, while Abbe numbers were about a quarter too high, and absorption near the edge was often only half the measured."}, "notes": ["The onsets share the error of HSE06's gap. In our tests on 150 semiconductors to which it gave 1 to 4 eV, HSE06 missed the measured gap by 0.3 eV on average, and was up to about 1 eV too narrow in ionic ones.", "The remaining notes are on the crystal's structure and ground state.", "The gap in r²SCAN+rVV10 is typically 20 to 30% too narrow, by our tests."], "structure": {"cell": {"a": 11.897, "c": 15.037}, "sites": [["K", "36f", 0.0262, 0.1843, 0.4011], ["O", "6b", 0, 0, 0], ["Cl", "6a", 0, 0, 0.25], ["Cl", "18e", 0.3705, 0, 0.25]], "relaxed_in": "r²SCAN+rVV10", "starting_structure": "a calculated one from the Alexandria database"}, "values": {"refractive_index_at_long_wavelengths": 1.57, "electronic_permittivity": 2.46, "refractive_index_at_589_nm": 1.59, "birefringence_at_long_wavelengths": 0.002, "birefringence_at_589_nm": 0.002, "abbe_number": 33, "onset_of_direct_absorption_at_1_per_μm_eV": 3.35, "onset_above_band_gap_eV": 0.13, "onset_of_direct_absorption_at_10_per_μm_eV": 6.12, "direct_absorption_at_589_nm_per_μm": 0, "efficiency_of_an_ideal_solar_cell_0.5_μm_thick_by_direct_absorption_percent": 1.7}, "ground_state": {"method": "r²SCAN+rVV10", "program": "dft", "energy_above_hull_meV_per_atom": 5, "magnetic_order": "none"}, "notes_on_the_results": {"notes": ["Every transition is moved up by 0.93 eV, which makes the least direct gap 3.23 eV, as in HSE06. That is also its band gap.", "The transition across r²SCAN+rVV10's least direct gap, at Γ, is weak: its Kane energy 2|p|²/m is 0.16 eV, as a mean over polarisations (0.00 across c and 0.49 along c). No transition at that point up to 3.0 eV higher has a mean Kane energy of 1 eV.", "The polarisations' onsets lie close together: their spread, from where one reaches 1 per μm to where all do, is 0.04 eV.", "Up to 10 eV, the mean ε₂, smoothed by 0.1 eV, has peaks of 0.26 at 5.1 eV and 0.51 at 6.2 eV."]}, "run_times": {"this_property": ["HSE06 single point with band energies (22 atoms, 3×3×3 k-mesh, bands at 3 k-points): 48 s on 16 vCPUs (Intel Xeon).", "r²SCAN+rVV10 single point with independent-particle optics (22 atoms, 32 k-points, 197 bands, k·p interpolation between the k-points): 1.9 min on 4 vCPUs (Intel Xeon).", "r²SCAN+rVV10 single point with independent-particle optics (22 atoms, 32 k-points, 1 k-point for the optics, 40 empty bands): 62 s on 4 vCPUs (Intel Xeon).", "Together these used 25 vCPU-minutes."]}}